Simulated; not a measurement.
{"property": "core-level binding energies and their shifts (XPS)", "surface": "hydroxylated wurtzite ZnO(0001), with 5.6 bridging OH per nm²", "species": "iPrOH (isopropanol), adsorbed whole. Its O is bonded to 1 Zn of the surface. It donates 1 hydrogen bond. Within the slab 4 Zn–O bonds opened and 2 Zn–O bonds formed.", "structure_from": "r²SCAN+rVV10 in our DFT code relaxed it, after a search with a learned potential. It's the lowest structure found in which the adsorbate stays whole, but the search also met a lower product of a reaction. In that functional it lies at -1.32 eV from the clean slab and the free adsorbate.", "series": ["Core levels after adsorption of water and the alcohols, ROH, on hydroxylated wurtzite ZnO(0001), with 5.6 bridging OH per nm², changing the group R", "Core levels after adsorption of iPrOH on hydroxylated (0001) faces of semiconductors, changing the compound", "Core levels after adsorption of iPrOH on hydroxylated crystalline oxides, changing the oxide"], "slab": "The slab was cut from the bulk crystal, with 4 bilayers, of which the lowest 2 are held. It has one OH for every two top Zn, at places that were sought with the learned potential PET-MAD and ranked in r²SCAN+rVV10. Its back has H on half of the O, which fills its bands. Here its cell has 20 H, 55 O, 48 Zn and 3 C in all, on 1.08 nm², which makes 0.92 of the added species per nm². The slab is undoped, so the field of the crystal's spontaneous polarisation isn't screened by carriers.", "definition": "A binding energy is the energy that takes one electron out of that atom's core shell, with the other electrons relaxed and the nuclei held, as in the main line of an X-ray photoelectron spectrum (XPS). It counts from the clean face's vacuum level, with the substrate's own lines held where they are on the clean face, as spectra are aligned in practice. A measured spectrum counts from the sample's Fermi level, and so lies several eV lower, so it's the distances between the lines here, the substrate's included, that compare with one. A shift is this line less the other, so that a positive one is a higher binding energy. Its initial-state part is the change in the depth of the shell's Kohn–Sham level without a hole, and its final-state part is the rest, which is negative where the hole is better screened. Satellites, multiplets and vibrations are left out.", "method": "Plane-wave PAW DFT in VASP 6.6.1, in r²SCAN, HSE06 and PBEsol, all on that one structure, with a cutoff of 450 eV, real-space projectors, Gaussian smearing of 0.05 eV, the Γ point, and the Coulomb kernel cut off across the vacuum. The PAW files are H, O, Zn and C. Each energy is the difference of two self-consistent total energies, with and without the hole (ΔSCF). The hole is spherical and has no spin, and the rest of the core is frozen. The runs have no spin. The electron leaves the slab. Our own classical correction turns the thin slab, with a hole in every cell, into a thick solid with one hole. It treats the hole as a charge in a layered dielectric (after Komsa and Pasquarello, Phys. Rev. Lett. 110, 095505, 2013), whose permittivity is the slab's own answer to a field in r²SCAN. With a hole the bands' fillings are held, with few or no empty bands, so VASP's warnings of too few bands and of their order are expected. The energy is minimised until a step gains under 3 meV, or for at most 16 steps (twice, if those still gain over 30), in PBEsol from the ground state's orbitals, and then in each other functional from the last one's. That aims at the state which grows out of the ground state, though where the hole pulls an empty level down, electrons can drift into it. Charges are Bader's, from critic2, and count the hole's own. They're only a rough guide to a shift, since a hole makes its atom's basin swell, and the border between two atoms of one element moves easily. So a species' gain of Bader electrons overstates what the hole draws from the slab, most of all where its atom is bonded to the surface. A bond here is a distance within about 0.4 Å of the sum of two covalent radii.", "scale": "The calculation gives only differences, so each functional is made to match one measured line of each element, which no shift depends on: O 1s at 539.9 eV in H2O gas (as given by Ozaki et al., 2016); C 1s at 290.84 eV in CH4 gas (as given by Wang and Chong, 2025); Zn 2p3/2 at 1021.8 eV from the Fermi level in zinc (as given by the X-Ray Data Booklet), with HSE06 made to match r²SCAN on ZnMe2 gas instead. ", "known_errors": "Our lab check was on OH, water and small molecules on oxides, half of them on TiO₂. r²SCAN missed 14 measured shifts between two lines of one element in one sample by 0.30 eV on average, or 11% of their mean size (HSE06 by 0.31 eV and PBEsol by 0.29 eV), and by 1.1 at most, and had the right sign in 14 of the 14 of 0.2 eV or more. It missed 4 distances between lines of unlike elements by 0.34 eV on average, or 0.16% (HSE06 by 0.26 eV and PBEsol by 0.53 eV), and by 0.5 at most. That met our own marks. The scale of Zn is set in a metallic crystal, and carries over to other materials less well. On such scales r²SCAN's binding energies of gases were off from measurements by -0.1 to +0.1 eV for Sn, -1.2 to -0.3 eV for Ti, -1.1 to -0.3 eV for Cr, +0.3 to +0.4 eV for Fe and +0.2 to +0.9 eV for Co (at most 0.3%), and no other element was tested. A distance between such a line and another element's has that error too, and shifts between like compounds should be surer. On the molecules by which we chose the PAW files, r²SCAN's shifts differed on average from those of all-electron PySCF, whose whole core relaxes, by 0.03 eV for O (2%; 8 molecules; 0.05 eV in the final-state part alone), 0.05 eV for C (1%; 10 molecules; 0.03 eV in the final-state part alone) and 0.14 eV for Zn (6%; 3 molecules; 0.29 eV in the final-state part alone). In tests on a few insulators and semiconductors, a line moved by 0.03 eV on average and 0.16 at most with the holes twice as far apart, at the same coverage (21 holes, in PBEsol); by 0.03 eV on average and 0.10 at most with a thicker slab (9 holes, in PBEsol); by 0.01 eV on average and 0.08 at most with a finer k-mesh (15 holes, in PBEsol); by 0.03 eV on average and 0.13 at most with a cutoff of 600 eV and exact projectors (9 holes, in r²SCAN). Between our thin slabs of one compound, the distance of the substrate's own lines from each other varies by up to about 0.4 eV (0.7 in SrTiO₃). No shift of a surface species from a free molecule was checked against measurements, and such a one also has the error of the face's vacuum level. The lines are for this coverage, and include the field of the species in the other cells. In three PBEsol tests outside metals, a quarter of the coverage moved a line by 0.14 to 0.37 eV, or 14 to 27% of the species' change to the vacuum level. A line also depends on its structure: bonds 0.02 Å shorter moved one molecule's Hf 4f by 0.22 eV.", "not_calculated": "The lines of 2 further sorts of atom in or beside the species.", "substrate": {"about": "Its own lines are of a hole on one atom near the clean slab's middle, which is only 5 Å under its outermost atoms, moved by their initial-state shifts to the mean of that element's atoms there.", "doubt": "This polar slab has a field of its own, which tilted the inner levels by about 0.14 eV a bilayer in a PBEsol test of one ending. That lowers the top's lines against the substrate's own by roughly 0.2 eV, which isn't taken out, and can be most of a shift.", "binding_energy_eV": {"Zn 2p3/2": {"r²SCAN": 1024.07, "HSE06": 1024.06, "PBEsol": 1024.09}, "O 1s": {"r²SCAN": 533.28, "HSE06": 533.11, "PBEsol": 533.52}}, "standard_deviation_of_those_atoms'_levels_in_r²SCAN_eV": {"Zn": 0.13, "O": 0.07}, "electronic_permittivity_in_the_slab's_middle_in_r²SCAN": 4.5, "change_of_the_vacuum_level_from_the_clean_face's_in_r²SCAN_eV": 0.39}, "lines": [{"line": "O 1s", "atom": "O1", "which_is": "O in iPrOH, bonded to H and C, and to Zn of the surface", "atoms_like_it_with_itself": 1, "bond_lengths_ang": {"H": [1.1], "C": [1.43], "surface Zn": [2.02]}, "hydrogen_bonds": ["donated to O, 1.35 Å from the H"], "height_over_the_clean_face's_outermost_heavy_atom_ang": 0.6, "binding_energy_eV": {"r²SCAN": 535.31, "HSE06": 535.28, "PBEsol": 535.35}, "shifts": [{"from": "the substrate's own line", "eV": {"r²SCAN": 2.03, "HSE06": 2.17, "PBEsol": 1.83}, "initial-state_part_in_r²SCAN_eV": 0.82, "final-state_part_in_r²SCAN_eV": 1.21}, {"from": "free iPrOH's O bonded to H and C", "eV": {"r²SCAN": -3.19, "HSE06": -3.21, "PBEsol": -3.21}, "initial-state_part_in_r²SCAN_eV": -0.99, "final-state_part_in_r²SCAN_eV": -2.2}], "in_r²SCAN": {"bader_charge_without_and_with_the_hole_e": [-1.24, -0.74], "species'_gain_of_bader_electrons_with_the_hole": 0.22, "correction_for_the_hole's_images_already_included_eV": 3.18}}, {"line": "C 1s", "atom": "C2", "which_is": "C in iPrOH, bonded to H, O and 2 C", "atoms_like_it_with_itself": 1, "bond_lengths_ang": {"H": [1.1], "O": [1.43], "C": [1.52, 1.52]}, "height_over_the_clean_face's_outermost_heavy_atom_ang": 1.6, "binding_energy_eV": {"r²SCAN": 290.09, "HSE06": 290.17, "PBEsol": 290.05}, "shifts": [{"from": "free iPrOH's C bonded to H, O and 2 C", "eV": {"r²SCAN": -2.17, "HSE06": -2.13, "PBEsol": -2.25}, "initial-state_part_in_r²SCAN_eV": -0.72, "final-state_part_in_r²SCAN_eV": -1.45}], "in_r²SCAN": {"bader_charge_without_and_with_the_hole_e": [0.58, -0.56], "species'_gain_of_bader_electrons_with_the_hole": 0.15, "correction_for_the_hole's_images_already_included_eV": 3.33}}, {"line": "C 1s", "atom": "C3", "which_is": "C in iPrOH, bonded to 3 H and C", "atoms_like_it_with_itself": 2, "bond_lengths_ang": {"H": [1.09, 1.09, 1.09], "C": [1.52]}, "height_over_the_clean_face's_outermost_heavy_atom_ang": 3.0, "binding_energy_eV": {"r²SCAN": 288.82, "HSE06": 288.87, "PBEsol": 288.78}, "shifts": [{"from": "free iPrOH's C bonded to 3 H and C (the mean of 2 such atoms, at 290.64 eV in r²SCAN, which lie from 290.56 to 290.73)", "eV": {"r²SCAN": -1.82, "HSE06": -1.79, "PBEsol": -1.89}, "initial-state_part_in_r²SCAN_eV": -0.68, "final-state_part_in_r²SCAN_eV": -1.14}], "in_r²SCAN": {"bader_charge_without_and_with_the_hole_e": [0.0, -1.09], "species'_gain_of_bader_electrons_with_the_hole": 0.11, "correction_for_the_hole's_images_already_included_eV": 3.57}}, {"line": "Zn 2p3/2", "atom": "Zn4", "which_is": "surface Zn bonded to 3 O, and to O of the species", "atoms_like_it_with_itself": 1, "bond_lengths_ang": {"O": [1.93, 1.94, 1.98], "species O": [2.02]}, "height_over_the_clean_face's_outermost_heavy_atom_ang": -1.4, "binding_energy_eV": {"r²SCAN": 1024.2, "HSE06": 1024.26, "PBEsol": 1024.19}, "shifts": [{"from": "the substrate's own line", "eV": {"r²SCAN": 0.13, "HSE06": 0.2, "PBEsol": 0.1}, "initial-state_part_in_r²SCAN_eV": -0.01, "final-state_part_in_r²SCAN_eV": 0.14}], "in_r²SCAN": {"bader_charge_without_and_with_the_hole_e": [1.28, 1.88], "correction_for_the_hole's_images_already_included_eV": 2.89}}, {"line": "O 1s", "atom": "O5", "which_is": "surface O bonded to H and 3 Zn", "atoms_like_it_with_itself": 1, "bond_lengths_ang": {"H": [0.96], "Zn": [2.12, 2.16, 2.18]}, "height_over_the_clean_face's_outermost_heavy_atom_ang": 0.1, "binding_energy_eV": {"r²SCAN": 534.45, "HSE06": 534.35, "PBEsol": 534.53}, "shifts": [{"from": "the substrate's own line", "eV": {"r²SCAN": 1.18, "HSE06": 1.24, "PBEsol": 1.0}, "initial-state_part_in_r²SCAN_eV": 0.14, "final-state_part_in_r²SCAN_eV": 1.04}], "in_r²SCAN": {"bader_charge_without_and_with_the_hole_e": [-1.3, -0.86], "correction_for_the_hole's_images_already_included_eV": 3.0}}, {"line": "Zn 2p3/2", "atom": "Zn6", "which_is": "surface Zn bonded to 4 O", "atoms_like_it_with_itself": 1, "bond_lengths_ang": {"O": [1.96, 1.97, 1.99, 2.0]}, "height_over_the_clean_face's_outermost_heavy_atom_ang": -1.2, "binding_energy_eV": {"r²SCAN": 1024.21, "HSE06": 1024.27, "PBEsol": 1024.19}, "shifts": [{"from": "the substrate's own line", "eV": {"r²SCAN": 0.14, "HSE06": 0.21, "PBEsol": 0.1}, "initial-state_part_in_r²SCAN_eV": -0.08, "final-state_part_in_r²SCAN_eV": 0.22}], "in_r²SCAN": {"bader_charge_without_and_with_the_hole_e": [1.29, 1.88], "correction_for_the_hole's_images_already_included_eV": 2.88}}, {"line": "Zn 2p3/2", "atom": "Zn7", "which_is": "surface Zn bonded to 4 O", "atoms_like_it_with_itself": 1, "bond_lengths_ang": {"O": [1.97, 1.98, 1.99, 2.05]}, "height_over_the_clean_face's_outermost_heavy_atom_ang": -1.3, "binding_energy_eV": {"r²SCAN": 1024.73, "HSE06": 1024.8, "PBEsol": 1024.66}, "shifts": [{"from": "the substrate's own line", "eV": {"r²SCAN": 0.66, "HSE06": 0.74, "PBEsol": 0.57}, "initial-state_part_in_r²SCAN_eV": 0.44, "final-state_part_in_r²SCAN_eV": 0.22}], "in_r²SCAN": {"bader_charge_without_and_with_the_hole_e": [1.29, 1.86], "correction_for_the_hole's_images_already_included_eV": 2.85}}, {"line": "Zn 2p3/2", "atom": "Zn8", "which_is": "surface Zn bonded to 5 O", "atoms_like_it_with_itself": 2, "bond_lengths_ang": {"O": [1.98, 2.0, 2.02, 2.17, 2.18]}, "height_over_the_clean_face's_outermost_heavy_atom_ang": -1.2, "binding_energy_eV": {"r²SCAN": 1024.08, "HSE06": 1024.11, "PBEsol": 1024.04}, "shifts": [{"from": "the substrate's own line", "eV": {"r²SCAN": 0.01, "HSE06": 0.05, "PBEsol": -0.04}, "initial-state_part_in_r²SCAN_eV": -0.32, "final-state_part_in_r²SCAN_eV": 0.33}], "in_r²SCAN": {"bader_charge_without_and_with_the_hole_e": [1.33, 1.91], "range_of_the_like_atoms'_initial-state_shifts_from_this_one_eV": [0.0, 0.09], "correction_for_the_hole's_images_already_included_eV": 2.87}}], "agreement_of_the_functionals": {"shifts_whose_sign_they_agree_on": 7, "shifts_whose_sign_they_disagree_on": 0, "other_shifts_within_0.1_eV_of_zero_in_one_or_more": 2, "their_mean_span": "0.14 eV, or 11% of the shifts' mean size"}, "clean_face's_top_atoms'_binding_energies_in_r²SCAN_eV": ["O bonded to H and 3 Zn, 0.0 Å deep: 534.63", "Zn bonded to 5 O, 1.1 Å deep: 1024.53", "Zn bonded to 4 O, 1.4 Å deep: 1024.38", "O bonded to 4 Zn, 1.7 Å deep: 533.29", "O bonded to 4 Zn, 2.1 Å deep: 533.06"], "structure": {"about": "In Å, with z along the outward normal. The atoms with lines are numbered, and the rest of the species and the slab's nearest atoms follow.", "cell_ang": [[11.174, 0.0, 0.0], [-5.587, 9.677, 0.0], [0.0, 0.0, 25.0]], "atoms": ["O1 0.00 0.00 0.00", "C2 -0.91 -0.52 0.97", "C3 -0.43 -0.12 2.36", "Zn4 -0.39 0.06 -1.98", "O5 4.24 1.76 -0.55", "Zn6 2.41 -1.53 -1.87", "Zn7 2.34 -4.96 -1.90", "Zn8 5.19 0.25 -1.81", "C -1.04 -2.03 0.84", "H 0.55 -0.57 2.56", "H -0.33 0.96 2.43", "H -1.12 -0.46 3.13", "H -1.88 -0.05 0.77", "H -1.47 -2.30 -0.14", "H -0.06 -2.51 0.94", "H -1.71 -2.44 1.60", "H 0.97 -0.51 0.09", "H 4.29 1.86 0.40", "O 2.15 -1.18 0.05", "H 2.84 -0.57 0.33", "O -2.27 0.04 -2.44", "O 0.65 1.57 -2.59", "O 3.30 0.11 -2.47", "O 0.50 -4.76 -2.57", "O 3.47 -6.51 -2.43", "O 6.13 1.75 -2.68", "O 0.55 -1.58 -2.57", "O 3.29 -3.27 -2.32", "O 5.93 -1.45 -2.62", "O 1.48 -6.28 -0.59", "Zn 2.49 1.85 -1.74", "Zn 5.22 3.24 -1.78", "O 6.97 0.10 -0.58", "H 6.87 0.13 0.38", "Zn -0.48 -3.16 -2.35", "O -2.36 -3.06 -2.45", "Zn 7.72 -1.48 -1.75", "H 1.51 -6.21 0.37", "O 3.36 3.52 -2.49", "Zn 7.86 1.65 -1.76", "O 6.82 -3.15 -0.63"]}, "run_times": ["the ground state of a slab in VASP, in PBEsol and then r²SCAN and then HSE06, with its answer to a field (126 atoms): 1,894 s on 16 vCPUs (Intel Xeon).", "a core hole of a slab in VASP, in PBEsol and then r²SCAN and then HSE06, 8 runs (126 atoms): 1,199 to 1,921 s each on 16 vCPUs (AMD EPYC, Intel Xeon)."]}